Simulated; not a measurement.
{"material": "amorphous SiO₂/largely crystalline HfO₂ with an oxide layer of Ca, at 3.6×10¹⁴ cations/cm²", "family": "thinner and thicker dipole layers between amorphous silica and largely crystalline hafnia", "design": {"dopant": "Ca", "codopant": null, "share": 50, "cations": 4}, "added_cations_1e14_per_cm2": {"Ca": 3.63}, "method": "Learned potentials made this structure. NEP89 quenched the two films, and PET-MAD relaxed them, and then, with every mass set to 25 u, melted the middle of the stack at 5000 K, held it at 3200 K for 4.5 ps, cooled it to 1400 K in 9 ps and then to 100 K, and relaxed it. r²SCAN at 500 eV (PAW, Γ point, dipole correction) then relaxed it for up to 12 steps, towards 0.12 eV/Å. Atoms tagged 0 stayed where the potentials put them, and those tagged 2 moved as one body. The undoped stacks' and crystalline oxides' values were calculated beforehand in the DFT code, with the same PAW files. A threshold shift is the vacuum step of a blank, which is the same stack with a layer of HfO₂, less this stack's. The blank's layer has as many cations as this one. What HSE06 adds to the blank is taken from a blank with eight. No cell was tested for whether bonds still join the silica to the hafnia.", "check_against_measurements": "At this dose the method failed its check. With La, Al and Y, mean shifts from the blank were 0.165 V off, where predicting no shift gives 0.166, though the three came out in the measured order. From the stack with no layer, which wasn't the check's zero, they were 0.05 V off. The measured values were interpolated or scaled from other doses, and the other elements and quantities are unchecked at this one. No measured shift was compared for Ca.", "limits": "There is no silicon channel, gate metal or fixed charge, and the layer was put at the interface by hand. The potentials have no explicit long-range electrostatics. PET-MAD's energies favour large dipoles more than r²SCAN's do, so it probably exaggerates differences between layers. The slab's free faces can set its gap. The melt's height is fixed by an assumed volume for each oxide, which the added thickness mostly repeats.", "note": "This is one small glass. Its step scatters from glass to glass by 0.6 to 1.2 V, depending on the layer, so only the mean of many is a prediction. A state's shares are as the DFT code divides it among the atoms, and another division would give other shares.", "zero_of_the_shifts": "The blank only adds HfO₂ to HfO₂, which should shift nothing, yet its vacuum step lies 0.21 ± 0.05 V from that of the stack with no layer, for an unknown cause. So the zero of these shifts is unsure by about that much, and those from the blank were mostly more negative than the measured ones.", "threshold_shift_of_all_cells_V": {"mean": -0.455, "standard_error": 0.08, "cells": 128, "mean_from_the_stack_with_no_layer": -0.241}, "r2SCAN": {"vacuum_step_hafnia_less_silica_eV": -1.856, "slab_gap_eV": 3.748, "highest_filled_state_shares": {"O": 0.95, "Si": 0.04, "Hf": 0.0, "Ca": 0.02}, "lowest_empty_state_shares": {"O": 0.46, "Si": 0.01, "Hf": 0.53, "Ca": 0.0}, "threshold_shift_V": 1.049, "largest_force_left_eV_per_angstrom": 0.067, "dopants": {"Ca": {"effective_coordination_number": 3.81, "oxygen_bond_angstrom": 2.293, "share_of_its_oxygens_on_Si": 0.81, "share_of_its_oxygens_on_Hf": 0.5}}, "Si_O_Si_bridges": 37, "oxygens_on_one_Si": 22, "O_O_bonds": 0}, "HSE06_on_that_structure": {"vacuum_step_hafnia_less_silica_eV": -1.978, "slab_gap_eV": 4.822}, "structure_from_the_learned_potentials": {"cell_angstrom": [10.5, 10.5, 27.0], "elements": "O Si Si O O Si Si O O Si O O Si O O O O O Si O O O O O O O O O Si O O Si O O O Si Si O O O Si O O O Si O O Si O O Si Si Si O Si O O O O Si O O Si Si Si O Si Si O O O O Hf Hf O Hf Hf O O O Hf Hf O O O O O O O O O O Hf O O O Hf Hf Hf O O O O O O Hf O Hf O O O O O O O O O Hf Hf Hf O O O Hf O O O Hf O O Hf Hf Hf O O Hf O O Hf O O Hf O Hf O Ca O Ca Ca O O Ca", "tags": "10001011111010010011000010101010111011110000100001011100011010100010011012111211221212221212222112122111222112121122222121111112121121222211112211111111", "positions_angstrom": [[10.489, 0.306, 9.62], [2.773, 7.508, 5.902], [5.548, 6.995, 6.706], [3.584, 1.217, 7.647], [2.188, 1.957, 9.62], [3.217, 6.475, 8.412], [10.262, 4.816, 10.405], [2.882, 8.148, 17.459], [6.497, 8.962, 11.654], [6.934, 8.492, 13.2], [7.547, 2.574, 9.132], [2.497, 7.604, 7.501], [2.816, 9.363, 16.305], [8.548, 8.969, 5.744], [0.393, 4.509, 6.48], [8.597, 10.453, 12.069], [6.854, 7.806, 7.218], [10.115, 5.268, 8.843], [3.657, 1.278, 9.258], [3.787, 10.39, 10.019], [9.142, 8.653, 8.314], [6.147, 5.694, 5.944], [2.276, 0.732, 5.514], [8.913, 0.657, 7.281], [0.148, 3.172, 10.559], [10.33, 0.14, 5.136], [1.022, 1.056, 11.88], [8.212, 4.478, 7.188], [0.826, 1.561, 10.357], [4.796, 1.503, 5.364], [9.018, 5.104, 11.436], [2.027, 4.667, 6.434], [0.758, 7.15, 13.922], [6.329, 0.99, 11.953], [4.855, 2.283, 9.673], [0.05, 9.358, 8.734], [6.024, 3.356, 9.31], [8.358, 7.753, 13.284], [5.765, 7.439, 13.623], [2.009, 8.349, 11.851], [6.69, 4.342, 6.645], [7.545, 0.778, 5.02], [4.416, 7.71, 5.75], [2.776, 3.269, 6.024], [7.237, 10.416, 11.154], [5.593, 3.934, 7.787], [2.401, 5.958, 5.466], [9.656, 5.201, 7.296], [9.346, 6.672, 6.685], [8.377, 2.944, 12.556], [8.824, 0.057, 5.749], [7.014, 2.406, 16.24], [1.638, 7.316, 10.691], [0.721, 8.206, 9.659], [1.202, 10.078, 5.842], [2.55, 5.073, 7.922], [4.798, 6.534, 8.066], [0.904, 5.862, 10.976], [3.059, 6.803, 9.991], [6.364, 1.635, 5.777], [6.007, 4.504, 10.403], [6.475, 1.238, 7.36], [8.381, 4.532, 12.859], [3.366, 1.736, 6.131], [7.773, 1.135, 8.343], [0.888, 9.844, 7.432], [2.336, 7.007, 14.384], [8.456, 7.984, 7.01], [6.737, 3.186, 5.532], [6.467, 2.326, 14.719], [7.504, 0.037, 9.558], [1.851, 8.677, 5.248], [6.313, 9.579, 16.368], [4.635, 2.121, 21.554], [6.804, 9.757, 14.277], [10.031, 3.496, 15.788], [9.581, 7.411, 14.881], [2.884, 0.972, 21.978], [1.507, 10.368, 16.406], [10.151, 10.304, 18.32], [2.882, 10.038, 20.45], [6.387, 10.037, 20.449], [4.693, 4.895, 15.805], [4.634, 3.374, 19.972], [3.333, 6.249, 13.407], [6.387, 8.664, 21.919], [9.885, 8.663, 21.93], [8.146, 8.626, 19.967], [3.081, 5.542, 18.249], [2.882, 6.225, 21.979], [9.824, 9.388, 14.789], [4.635, 0.649, 20.163], [9.882, 4.783, 20.455], [8.134, 5.902, 20.159], [6.386, 0.972, 21.977], [2.194, 6.172, 15.818], [4.518, 1.188, 18.014], [4.634, 7.371, 21.551], [1.124, 6.408, 17.738], [1.126, 8.625, 19.967], [8.137, 3.376, 19.97], [9.791, 5.864, 18.501], [0.834, 4.52, 17.056], [8.092, 8.871, 16.972], [1.134, 0.653, 20.162], [2.881, 4.785, 20.457], [4.633, 5.899, 20.164], [1.284, 1.133, 18.066], [10.33, 1.936, 17.001], [6.386, 3.413, 21.925], [5.806, 2.482, 17.294], [8.137, 0.652, 20.158], [9.517, 1.693, 14.616], [8.118, 3.555, 16.43], [1.133, 3.374, 19.975], [2.88, 8.665, 21.918], [6.384, 6.224, 21.977], [8.137, 2.119, 21.552], [6.384, 4.786, 20.454], [7.69, 1.352, 13.484], [4.636, 8.624, 19.967], [5.978, 10.214, 18.272], [7.64, 0.847, 16.395], [8.252, 7.026, 17.959], [10.336, 7.544, 16.761], [5.469, 7.703, 16.436], [1.556, 3.366, 14.881], [8.136, 7.371, 21.55], [6.401, 6.293, 18.401], [9.88, 3.411, 21.928], [9.541, 0.043, 16.381], [4.51, 7.025, 18.176], [1.131, 7.372, 21.551], [2.914, 0.015, 18.503], [9.881, 6.22, 21.979], [9.885, 10.033, 20.452], [9.884, 0.968, 21.98], [1.132, 5.9, 20.163], [2.772, 4.177, 16.215], [4.228, 10.317, 16.318], [2.793, 8.573, 14.854], [6.121, 6.037, 15.095], [2.884, 3.414, 21.93], [1.134, 2.118, 21.557], [6.951, 5.107, 13.407], [5.016, 5.718, 11.884], [9.521, 4.7, 14.071], [0.129, 9.551, 12.604], [3.966, 9.602, 11.924], [7.942, 6.396, 15.982], [2.891, 2.445, 17.448], [0.401, 2.838, 12.989]]}, "structure_after_r2SCAN": {"cell_angstrom": [10.5, 10.5, 27.0], "elements": "O Si Si O O Si Si O O Si O O Si O O O O O Si O O O O O O O O O Si O O Si O O O Si Si O O O Si O O O Si O O Si O O Si Si Si O Si O O O O Si O O Si Si Si O Si Si O O O O Hf Hf O Hf Hf O O O Hf Hf O O O O O O O O O O Hf O O O Hf Hf Hf O O O O O O Hf O Hf O O O O O O O O O Hf Hf Hf O O O Hf O O O Hf O O Hf Hf Hf O O Hf O O Hf O O Hf O Hf O Ca O Ca Ca O O Ca", "tags": "10001011111010010011000010101010111011110000100001011100011010100010011012111211221212221212222112122111222112121122222121111112121121222211112211111111", "positions_angstrom": [[10.486, 0.31, 9.583], [2.773, 7.508, 5.902], [5.548, 6.995, 6.706], [3.584, 1.217, 7.647], [2.229, 1.947, 9.622], [3.217, 6.475, 8.412], [10.257, 4.772, 10.375], [2.778, 7.722, 17.293], [6.552, 8.775, 11.381], [6.92, 8.263, 12.922], [7.575, 2.556, 9.134], [2.497, 7.604, 7.501], [2.712, 8.989, 16.192], [8.548, 8.969, 5.744], [0.393, 4.509, 6.48], [8.588, 10.318, 11.943], [6.854, 7.806, 7.218], [10.115, 5.268, 8.843], [3.684, 1.259, 9.248], [3.809, 10.355, 9.97], [9.142, 8.653, 8.314], [6.147, 5.694, 5.944], [2.276, 0.732, 5.514], [8.913, 0.657, 7.281], [0.158, 3.138, 10.48], [10.33, 0.14, 5.136], [1.025, 1.03, 11.823], [8.212, 4.478, 7.188], [0.849, 1.542, 10.306], [4.796, 1.503, 5.364], [8.995, 4.978, 11.389], [2.027, 4.667, 6.434], [0.806, 6.662, 13.703], [6.257, 0.753, 11.843], [4.881, 2.267, 9.672], [0.05, 9.358, 8.734], [6.054, 3.322, 9.279], [8.295, 7.447, 12.994], [5.65, 7.303, 13.248], [2.072, 8.247, 11.882], [6.69, 4.342, 6.645], [7.545, 0.778, 5.02], [4.416, 7.71, 5.75], [2.776, 3.269, 6.024], [7.239, 10.261, 11.022], [5.593, 3.934, 7.787], [2.401, 5.958, 5.466], [9.656, 5.201, 7.296], [9.346, 6.672, 6.685], [8.257, 2.777, 12.424], [8.824, 0.057, 5.749], [6.864, 2.114, 16.049], [1.627, 7.283, 10.693], [0.735, 8.223, 9.686], [1.202, 10.078, 5.842], [2.55, 5.073, 7.922], [4.798, 6.534, 8.066], [0.888, 5.831, 10.95], [3.059, 6.757, 9.999], [6.364, 1.635, 5.777], [6.105, 4.483, 10.346], [6.475, 1.238, 7.36], [8.219, 4.36, 12.719], [3.366, 1.736, 6.131], [7.773, 1.135, 8.343], [0.888, 9.844, 7.432], [2.318, 6.632, 14.326], [8.456, 7.984, 7.01], [6.737, 3.186, 5.532], [6.331, 2.183, 14.52], [7.504, -0.025, 9.457], [1.851, 8.677, 5.248], [6.169, 9.297, 16.103], [4.48, 1.588, 21.276], [6.763, 9.495, 14.026], [9.883, 3.13, 15.682], [9.521, 6.902, 14.522], [2.729, 0.44, 21.701], [1.368, 9.968, 16.189], [10.018, 9.824, 18.065], [2.727, 9.506, 20.173], [6.233, 9.504, 20.172], [4.559, 4.887, 16.085], [4.48, 2.841, 19.695], [3.544, 5.848, 13.606], [6.232, 8.132, 21.642], [9.73, 8.131, 21.653], [7.991, 8.093, 19.69], [2.803, 4.991, 18.068], [2.728, 5.693, 21.702], [9.758, 8.95, 14.571], [4.48, 0.117, 19.886], [9.728, 4.251, 20.178], [7.98, 5.369, 19.882], [6.231, 0.44, 21.7], [2.039, 5.812, 15.739], [4.38, 0.818, 17.849], [4.48, 6.839, 21.273], [0.943, 6.102, 17.599], [0.972, 8.093, 19.69], [7.982, 2.843, 19.693], [9.618, 5.585, 18.295], [0.644, 4.139, 16.956], [7.942, 8.582, 16.737], [0.979, 0.12, 19.884], [2.726, 4.252, 20.18], [4.478, 5.366, 19.887], [1.128, 0.723, 17.849], [10.16, 1.512, 16.8], [6.231, 2.881, 21.648], [5.63, 2.123, 17.069], [7.982, 0.12, 19.881], [9.453, 1.445, 14.368], [7.993, 3.219, 16.339], [0.979, 2.842, 19.697], [2.726, 8.132, 21.641], [6.23, 5.691, 21.7], [7.982, 1.587, 21.275], [6.23, 4.253, 20.177], [7.614, 1.152, 13.376], [4.481, 8.092, 19.69], [5.886, 9.902, 18.007], [7.514, 0.553, 16.039], [8.093, 6.697, 17.617], [10.124, 7.064, 16.44], [5.326, 7.448, 16.094], [1.385, 3.102, 14.764], [7.981, 6.839, 21.273], [6.288, 5.956, 18.12], [9.726, 2.879, 21.651], [9.406, -0.42, 16.152], [4.382, 6.298, 17.628], [0.976, 6.84, 21.274], [2.771, -0.407, 18.233], [9.727, 5.687, 21.702], [9.73, 9.501, 20.175], [9.73, 0.436, 21.702], [0.977, 5.368, 19.886], [2.558, 3.821, 16.174], [4.098, 9.98, 16.109], [2.708, 8.198, 14.741], [5.82, 5.884, 14.772], [2.73, 2.882, 21.652], [0.979, 1.586, 21.279], [6.759, 4.905, 13.197], [4.917, 5.637, 11.646], [9.322, 4.558, 13.987], [0.17, 9.548, 12.559], [4.095, 9.509, 11.831], [7.673, 6.154, 15.623], [2.719, 2.038, 17.266], [0.253, 2.769, 12.863]]}, "run_times": ["melt and quench of 2 cells with the learned potential PET-MAD, 64 runs (152 atoms): 1,801 to 5,402 s each on 4 vCPUs (AMD EPYC, Intel Xeon).", "r²SCAN relaxation, 128 runs (152 atoms): 85 to 883 s each on 16 vCPUs (AMD EPYC, Intel Xeon).", "HSE06 single point, 4 runs (152 atoms): 352 to 643 s each on 16 vCPUs (AMD EPYC, Intel Xeon)."]}